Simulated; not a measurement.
{"material": "Two layers of MoGe₂N₄, parallel", "series": ["One layer on MoGe₂N₄, parallel, on a common lattice: the upper layer changes", "MoGe₂N₄ on one layer, parallel, on a common lattice: the lower layer changes", "Bilayers of one compound, of MoSi₂N₄'s type, in which one layer is the mirror image of the other: the compound changes"], "method": "Plane-wave PAW DFT in VASP, with static nuclei and a dipole correction, for a free-standing stack. It's relaxed in r²SCAN+rVV10 at 550 eV and 12×12 k-points, and again in each of rev-vdW-DF2, optB86b-vdW and LDA, on that method's own lattice. The lattice is the lone layer's. HSE06-D3(BJ) gives single points on the r²SCAN+rVV10 structures, at 450 eV and 6×6 k-points. Levels are generalised Kohn–Sham ones, on the mesh and the lines of symmetry, or for HSE06 on its mesh and at the main method's edges and valleys. Spin–orbit coupling is left out unless it's named, and starts with spin were tried in r²SCAN+rVV10. Each layer's type of structure is assumed, and it may never have been made in that form. The whole upper layer is shifted along the cell's long diagonal, and at each shift only its mean place in the plane is held. Each stacking keeps its symmetry, which in the hollows is threefold. Barriers and stresses are read from a Fourier series through those energies and slopes. Real bilayers switch by moving their walls, so the barrier gives no coercive field. The FFT grids are set by hand, so that compared runs share them, and VASP warns wherever one is under its accurate size.", "definitions": "In the eclipsed stacking the facing anions lie over each other, and the hollow ones are a third and two thirds of the cell's long diagonal from it. A stacking's letters are its planes' sites from the bottom, with capitals for the anions and a space between layers. Two layers are parallel if the sites run the same way from the first plane of each to its second. The binding energy is against the layers alone on the same lattice, per area of one interface, and a spacing is between the facing planes of atoms. The potential's step is the electrostatic potential in the vacuum above less that below, and so is positive where the dipole points up. An electron's vacuum level is that much higher below than above. The polarisation is the dipole per area, which is ε₀ times the step. The moved electrons are those that cross the middle of a gap as the layers are put together.", "known_errors": ["Against measurements, r²SCAN+rVV10's mean absolute error, as a share of their mean, is 16% for the steps of BN's and four dichalcogenides' parallel stacks of 2 to 6 layers (chiefly Wang et al., arXiv:2108.07659, and Cao et al., arXiv:2407.20303; 14 values, mostly too low; 18% in changes between like cases, with 13 of 16 the right way; mark met); 2.8% for a BN bilayer's steps up to 1.7 GPa (arXiv:2609.30491; 5 values, mostly too high; 13% in changes between like cases, with 10 of 10 the right way; mark met); 6% for the splittings at K between the layers of WSe₂ (2 values; 36% in changes between like cases, with 1 of 1 the right way; mark met); 7% for bilayers' shear modes (10 values, mostly too low; 29% in changes between like cases, with 4 of 4 the right way; mark met); 6% for their breathing modes (7 values, mostly too low; 48% in changes between like cases, with 5 of 5 the right way; mark met); 51% for a shear wall's width in WS₂ (Weston et al., arXiv:1911.12664, who don't define it; 1 value, too high; mark missed); 0.3% for hexagonal layers' lattice constants, against their bulk crystals' (11 values, mostly too high; 2.2% in changes between like cases, with 53 of 53 the right way; mark met); 1.6% for the distances between layers' middles, against their bulk crystals' (13 values, mostly too high; 3.4% in changes between like cases, with 67 of 67 the right way; mark met). The marks are our own, and were set beforehand.", "Barriers and binding energies weren't checked against measurements. In an early sample of these bilayers, the bridge's energy differs from the RPA's by 6% (40 cases, and 30% at worst) in r²SCAN+rVV10, and by 77% (40 cases, mostly above, and 124% at worst) in HSE06-D3(BJ). Neither the RPA nor HSE06-D3(BJ) has its own spacings, on which that energy depends steeply.", "The LDA has no long-range dispersion. Its binding energies in an early sample of bilayers differ from r²SCAN+rVV10's by 34% (144 cases, mostly below, and 50% at worst).", "In an early sample, Quantum ESPRESSO differs from VASP by 7% (47 cases, mostly below, and at worst −9.9 against +1.9 mV) in the step, and 11% (56 cases, mostly below, and 18% at worst) in the bridge's energy. Each such percentage is the sum of the differences' sizes over the sum of the values'. A later case can differ by more than the sample's worst.", "A Janus layer's own step differs between the codes through Quantum ESPRESSO's potentials, which were made for PBE. In one MoSSe layer its step is 11% under VASP's with PseudoDojo's and 5% over with SG15's, while harder potentials move VASP's by under 2%.", "Band edges and gaps weren't checked against measurements. These methods' gaps, HSE06's included, are usually under a free layer's quasiparticle gap."], "layers_from_the_bottom": [{"layer": "MoGe₂N₄", "structure": "of MoSi₂N₄'s type", "r²SCAN+rVV10": {"own_lattice_constant_A": 2.996, "strain_percent": 0.0, "size_of_its_own_step_V": 0.0}}], "symmetry": "The two hollow stackings are each other's mirror images, with the same energy and opposite dipoles. So only the first is listed, and the bridge and the eclipsed stacking have no vertical dipole.", "lattice_constant_A": {"r²SCAN+rVV10": 2.996, "rev-vdW-DF2": 3.01, "optB86b-vdW": 3.007, "LDA": 2.979}, "binding_energy_in_the_lower_hollow_meV_per_A2": {"r²SCAN+rVV10": 27.19, "LDA": 10.07}, "stackings": {"first hollow": {"sites": "AbBcBbA BcCaCcB", "spacing_A": {"r²SCAN+rVV10": 2.84, "rev-vdW-DF2": 2.885, "optB86b-vdW": 2.858, "LDA": 2.847}, "potential's_step_mV": {"r²SCAN+rVV10": 120.3, "rev-vdW-DF2": 106.9, "optB86b-vdW": 112.6, "LDA": 119.6, "HSE06-D3(BJ)": 120.7}, "upward_force_left_on_the_upper_layer_eV_per_A_per_cell": {"HSE06-D3(BJ)": -0.045}, "electrons_moved_up_1e12_per_cm2": {"r²SCAN+rVV10": [-2.18]}, "rise_of_the_mean_potential_at_the_atoms_between_the_layers_mV": {"r²SCAN+rVV10": 118.0, "rev-vdW-DF2": 105.8, "rev-vdW-DF2 with spin–orbit coupling": 105.7, "optB86b-vdW": 110.9, "LDA": 118.0, "HSE06": 118.6}, "shear_mode_of_rigid_layers_per_cm": {"r²SCAN+rVV10": 18.0, "rev-vdW-DF2": 16.0, "optB86b-vdW": 16.6, "LDA": 16.4}, "breathing_mode_of_rigid_layers_per_cm": {"r²SCAN+rVV10": 30.0, "rev-vdW-DF2": 26.9, "optB86b-vdW": 28.0, "LDA": 25.1}, "gap_eV": {"r²SCAN+rVV10": 0.93, "rev-vdW-DF2": 0.852, "rev-vdW-DF2 with spin–orbit coupling": 0.849, "optB86b-vdW": 0.854, "LDA": 0.823, "HSE06": 1.275}, "valence_and_conduction_edges_against_the_vacuum_above_eV": {"r²SCAN+rVV10": [-5.427, -4.497], "rev-vdW-DF2": [-5.6, -4.748], "rev-vdW-DF2 with spin–orbit coupling": [-5.601, -4.752], "optB86b-vdW": [-5.552, -4.698], "LDA": [-5.528, -4.705], "HSE06": [-5.749, -4.474]}, "their_places": {"r²SCAN+rVV10": ["Γ, with 76% and 24% on the layers from the bottom", "K, with 0% and 100% on the layers from the bottom"], "rev-vdW-DF2 with spin–orbit coupling": ["0.10 of the way from Γ to M, with 76% and 24% on the layers from the bottom", "K, with 0% and 100% on the layers from the bottom"], "HSE06": ["Γ, with 79% and 21% on the layers from the bottom", "K, with 0% and 100% on the layers from the bottom"]}}, "bridge": {"sites": "midway between the hollows", "energy_over_the_first_hollow_meV_per_cell": {"r²SCAN+rVV10": 17.85, "LDA": 14.04, "HSE06-D3(BJ)": 21.78}, "spacing_A": {"r²SCAN+rVV10": 2.943, "LDA": 2.964}, "upward_force_left_on_the_upper_layer_eV_per_A_per_cell": {"HSE06-D3(BJ)": -0.043}}, "eclipsed": {"sites": "AbBcBbA AbBcBbA", "energy_over_the_first_hollow_meV_per_cell": {"r²SCAN+rVV10": 83.04, "rev-vdW-DF2": 64.76, "optB86b-vdW": 69.47, "LDA": 53.79, "HSE06-D3(BJ)": 102.55}, "spacing_A": {"r²SCAN+rVV10": 3.431, "rev-vdW-DF2": 3.457, "optB86b-vdW": 3.431, "LDA": 3.57}, "upward_force_left_on_the_upper_layer_eV_per_A_per_cell": {"HSE06-D3(BJ)": -0.05}}}, "sliding_between_the_hollows": {"change_in_the_step_from_the_first_to_the_second_mV": {"r²SCAN+rVV10": -240.5, "rev-vdW-DF2": -213.8, "optB86b-vdW": -225.1, "LDA": -239.3, "HSE06-D3(BJ)": -241.3}, "half_the_change_in_polarisation_pC_per_m": {"r²SCAN+rVV10": 1.065, "rev-vdW-DF2": 0.947, "optB86b-vdW": 0.997, "LDA": 1.059, "HSE06-D3(BJ)": 1.068}, "methods_agree_on_that_change's_sign": "yes", "barrier_from_the_lower_hollow_meV_per_cell": {"r²SCAN+rVV10": 17.86, "LDA": 14.04}, "barrier_from_the_lower_hollow_meV_per_A2": {"r²SCAN+rVV10": 2.297, "LDA": 1.828}, "largest_shear_stress_out_of_the_lower_hollow_MPa": {"r²SCAN+rVV10": 674.0, "rev-vdW-DF2": 518.0, "optB86b-vdW": 549.0, "LDA": 536.0}}, "lone_wall_between_opposite_domains": {"model": "These are worked out from each method's sliding curve and the layer's stiffness, by the continuum Frenkel–Kontorova model of two flat sheets that share the strain, and not from a cell with a wall in it. A shear wall runs along the slip, and a tensile one across it. The width is the slip over its steepest gradient.", "layer's_C11_and_C12_N_per_m": {"r²SCAN+rVV10": [478.3, 152.6], "rev-vdW-DF2": [443.7, 139.4], "optB86b-vdW": [446.3, 141.1], "LDA": [472.9, 156.1]}, "shear_wall's_energy_eV_per_nm": {"r²SCAN+rVV10": 1.726, "rev-vdW-DF2": 1.501, "optB86b-vdW": 1.548, "LDA": 1.543}, "shear_wall's_width_nm": {"r²SCAN+rVV10": 5.75, "rev-vdW-DF2": 6.31, "optB86b-vdW": 6.11, "LDA": 6.32}, "tensile_wall's_energy_eV_per_nm": {"r²SCAN+rVV10": 2.959, "rev-vdW-DF2": 2.564, "optB86b-vdW": 2.647, "LDA": 2.666}, "tensile_wall's_width_nm": {"r²SCAN+rVV10": 9.86, "rev-vdW-DF2": 10.78, "optB86b-vdW": 10.46, "LDA": 10.93}}, "r²SCAN+rVV10_along_the_long_diagonal": {"shift_from_the_eclipsed_stacking_A": [0.0, 0.865, 1.73, 2.162, 2.595], "energy_meV_per_cell": [83.04, 50.26, 0.0, 9.67, 17.85], "spacing_A": [3.431, 3.145, 2.84, 2.89, 2.943], "potential's_step_mV": [0.0, 23.7, 120.3, 81.2, 0.0]}, "r²SCAN+rVV10_structure_in_the_first_hollow": {"cell_A": [[2.5949, -1.4982, 0.0], [2.5949, 1.4982, 0.0], [0.0, 0.0, 32.0]], "fractional_positions": {"N": "0.0000 0.0000 0.2267; 0.3333 0.3333 0.3033; 0.3333 0.3333 0.3791; 0.0000 0.0000 0.4556; 0.3333 0.3333 0.5444; 0.6667 0.6667 0.6209; 0.6667 0.6667 0.6967; 0.3333 0.3333 0.7733", "Ge": "0.3333 0.3333 0.2454; 0.3333 0.3333 0.4371; 0.6667 0.6667 0.5629; 0.6667 0.6667 0.7546", "Mo": "0.6667 0.6667 0.3412; 0.0000 0.0000 0.6588"}}, "run_times": ["r²SCAN+rVV10 relaxation in VASP, 2 runs (7 atoms): 262 to 425 s each on 8 vCPUs (AMD EPYC, Intel Xeon).", "r²SCAN+rVV10 relaxation in VASP, 5 runs (7 to 14 atoms): 166 to 1,193 s each on 16 vCPUs (AMD EPYC, Intel Xeon).", "r²SCAN+rVV10 relaxation in VASP, 4 runs (14 atoms): 488 to 1,818 s each on 32 vCPUs (AMD EPYC, Intel Xeon).", "r²SCAN+rVV10 single point and bands in VASP (14 atoms): 359 s on 32 vCPUs (AMD EPYC).", "r²SCAN+rVV10 single points in VASP (14 atoms): 1,405 s on 16 vCPUs (AMD EPYC).", "rev-vdW-DF2 relaxation in VASP, 6 runs (7 to 14 atoms): 88 to 836 s each on 8 vCPUs (AMD EPYC, Intel Xeon).", "rev-vdW-DF2 relaxation in VASP, 3 runs (14 atoms): 583 to 1,746 s each on 16 vCPUs (AMD EPYC, Intel Xeon).", "rev-vdW-DF2 single point and bands in VASP (14 atoms): 296 s on 16 vCPUs (AMD EPYC).", "rev-vdW-DF2 single point and bands with spin–orbit coupling in VASP (14 atoms): 720 s on 32 vCPUs (AMD EPYC).", "rev-vdW-DF2 single points in VASP (14 atoms): 881 s on 8 vCPUs (Intel Xeon).", "optB86b-vdW relaxation in VASP, 6 runs (7 to 14 atoms): 98 to 585 s each on 8 vCPUs (AMD EPYC).", "optB86b-vdW relaxation in VASP, 3 runs (14 atoms): 756 to 1,319 s each on 16 vCPUs (AMD EPYC).", "optB86b-vdW single point and bands in VASP (14 atoms): 216 s on 16 vCPUs (Intel Xeon).", "optB86b-vdW single points in VASP (14 atoms): 1,045 s on 8 vCPUs (AMD EPYC).", "LDA relaxation in VASP, 6 runs (7 to 14 atoms): 53 to 1,084 s each on 8 vCPUs (AMD EPYC).", "LDA relaxation in VASP, 3 runs (14 atoms): 746 to 1,485 s each on 16 vCPUs (AMD EPYC).", "LDA single point and bands in VASP (14 atoms): 231 s on 16 vCPUs (AMD EPYC).", "LDA single points in VASP (14 atoms): 1,270 s on 8 vCPUs (AMD EPYC).", "HSE06-D3(BJ) single point in VASP, 3 runs (14 atoms): 975 to 1,781 s each on 32 vCPUs (AMD EPYC).", "r²SCAN+rVV10 single points with spin in VASP (14 atoms): 934 s on 16 vCPUs (AMD EPYC).", "r²SCAN+rVV10 single points of the layers, together and alone, in VASP (14 atoms): 467 s on 16 vCPUs (Intel Xeon)."]}